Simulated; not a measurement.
{"pair": "S–Sr", "atomic_numbers": [16, 38], "series": ["Short-range repulsion between S and another atom", "Short-range repulsion between Sr and another atom"], "about": "The energy of two neutral atoms as they're pushed together, over that of the separate atoms in the same method. It sets how an ion scatters and slows in plasma etching, sputtering and implantation. Each value is that of the lowest electronic state found with the nuclei at rest. A real collision can be too fast to stay in that state, and can eject electrons, and in a solid the neighbours change the last few eV.", "method": "All-electron calculations in PySCF, spin-unrestricted, with scalar relativity (spin-free X2C), Gaussian nuclei, density fitting and no spin–orbit coupling. The basis is Dyall's uncontracted all-electron triple-zeta one, to which we added even-tempered diffuse functions, and d and f functions in its gaps. It has no counterpoise correction. Of the functionals, r²SCAN is the main one, and only ωB97M-V has a term for dispersion.", "search": "At each distance r²SCAN searched the spins and the numbers of filled σ, π, δ and φ orbitals, in the like double-zeta basis, with real orbitals and the symmetry C2v. It moved one electron at a time, tried the neighbouring distances' configurations and orbitals, and tried opposite spins on the two atoms. The other methods ranked up to twelve of its configurations within 2 eV of its lowest, in that basis. Its own lowest few and each of theirs were then run in the triple-zeta basis, where each method gives its lowest. They all start from r²SCAN's orbitals, so they can miss a state that it puts higher or lacks, as where Hartree–Fock would part the two spins further, or slide into another of the same symmetry. No solution's stability was tested, so one may be a saddle point, and too high. For each free atom, up to eight within 2 eV were run in every method. A d-block atom was also run from every high-spin filling of its s and d orbitals, and of their hybrids. Under about 100 eV, Hartree–Fock then made a like search of its own for the pair, and gives the lower of its two results. MP2 and CCSD(T) weren't run on that search's states.", "correlated_methods": "CCSD(T) is unrestricted MP2 in the triple-zeta basis, plus the difference between CCSD(T) and MP2 in the double-zeta one, without its highest empty orbitals. For the pair it's the lowest over the configurations that are lowest in r²SCAN, ωB97M-V or MP2. A run with an amplitude over 0.6 has broken down, and isn't counted, for the pair or for an atom. CCSD(T) also needs the same Hartree–Fock determinant in both bases. So under 100 eV it isn't given where a jump in the difference between their MP2 correlation energies suggests otherwise, as at about 0.2% of points. MP2 and CCSD(T) correlate the outer 16 of the 54 electrons, and are given only at distances where a gap still lies between those and the rest. In MP2 tests of four heavy pairs that freeze shallow shells, that raised the repulsion by up to 4% at 20 to 110 eV, and by up to 16% at a few eV.", "formulas": "ZBL, Kr–C and Molière aren't calculations of this pair. They're the general screened Coulomb formulas that simulators of sputtering and implantation use, with the last two on Firsov's screening length, as in SDTrimSP's manual (Mutzke et al., report IPP 2019-02).", "numerical_checks": "A sample of 89 pairs was searched again, about twice as widely. Atoms with open d shells are the hardest to search, and there is one such atom in 39 of those pairs, and two in 14. Of the sample's 1845 distances, the second search was over 0.05 eV lower at 5 (at worst by 0.08 eV, for Mg–La at 2.2 Å, or 4% of its energy of 2.11 eV), and the first at 4 (at worst by 0.12 eV, for Br–Zr at 2 Å, or 7.1% of its energy of -1.67 eV). At 24 test geometries of 12 pairs, a much finer grid, exact integrals on the same density, and dropping fewer nearly dependent functions each moved r²SCAN's repulsion by at most 0.004 eV, and at most 0.7%.", "lab_check": "This sort of pair hasn't been checked against measurements, which we have only for pairs of noble gases. Pairs of noble gases missed our check against 26 curves of 14 pairs, which were fitted to the scattering of fast beams between 1954 and 1974, and mostly come from one review (Leonas, Sov. Phys. Usp. 15, 266 (1973)). At the middles of those curves, from 0.4 to 78 eV, r²SCAN's closest approach is off by a mean 5.4% (the mark was 5%, the signed mean is +3.7% and the worst 13%), CCSD(T)'s by 5.4% and the ZBL formula's by 9.7%. In its changes between pairs, of a mean 0.61 Å, r²SCAN is off by 21% (the mark was a third), with the right sign in 219 of the 222 over 0.1 Å.", "free_atoms_in_r²SCAN": {"S": {"spin": 2, "highest_filled_level_eV": -6.39}, "Sr": {"spin": 0, "highest_filled_level_eV": -3.58}}, "energies_eV": [{"distance_Å": 0.2, "r²SCAN": 11170.3, "LDA": 11149.1, "PBE0": 11166.9, "ωB97M-V": 11172.3, "Hartree–Fock": 11188.0, "MP2": 11182.5, "CCSD(T)": 11183.9, "ZBL": 10959.8, "Kr–C": 10897.1, "Molière": 10576.6}, {"distance_Å": 0.25, "r²SCAN": 6845.5, "LDA": 6829.2, "PBE0": 6843.0, "ωB97M-V": 6847.4, "Hartree–Fock": 6858.2, "MP2": 6853.4, "CCSD(T)": 6854.8, "ZBL": 6770.0, "Kr–C": 6798.9, "Molière": 6737.5}, {"distance_Å": 0.3, "r²SCAN": 4461.7, "LDA": 4448.1, "PBE0": 4459.7, "ωB97M-V": 4463.5, "Hartree–Fock": 4472.4, "MP2": 4467.5, "CCSD(T)": 4468.8, "ZBL": 4425.4, "Kr–C": 4488.6, "Molière": 4583.1}, {"distance_Å": 0.35, "r²SCAN": 3077.9, "LDA": 3065.8, "PBE0": 3076.3, "ωB97M-V": 3079.7, "Hartree–Fock": 3088.3, "MP2": 3083.4, "CCSD(T)": 3084.6, "ZBL": 3016.9, "Kr–C": 3084.2, "Molière": 3263.7}, {"distance_Å": 0.4, "r²SCAN": 2223.1, "LDA": 2212.1, "PBE0": 2222.0, "ωB97M-V": 2224.9, "Hartree–Fock": 2234.8, "MP2": 2229.7, "CCSD(T)": 2231.0, "ZBL": 2125.3, "Kr–C": 2184.4, "Molière": 2401.4}, {"distance_Å": 0.45, "r²SCAN": 1631.5, "LDA": 1621.8, "PBE0": 1630.7, "ωB97M-V": 1633.0, "Hartree–Fock": 1642.7, "MP2": 1637.7, "CCSD(T)": 1638.8, "ZBL": 1537.3, "Kr–C": 1585.0, "Molière": 1809.5}, {"distance_Å": 0.5, "r²SCAN": 1192.0, "LDA": 1184.7, "PBE0": 1191.4, "ωB97M-V": 1193.3, "Hartree–Fock": 1199.3, "MP2": 1195.4, "CCSD(T)": 1196.3, "ZBL": 1136.4, "Kr–C": 1173.3, "Molière": 1387.9}, {"distance_Å": 0.6, "r²SCAN": 675.3, "LDA": 670.0, "PBE0": 675.2, "ωB97M-V": 676.7, "Hartree–Fock": 681.5, "MP2": 677.7, "CCSD(T)": 678.5, "ZBL": 653.7, "Kr–C": 674.8, "Molière": 847.8}, {"distance_Å": 0.7, "r²SCAN": 419.9, "LDA": 415.6, "PBE0": 420.0, "ωB97M-V": 421.2, "Hartree–Fock": 426.0, "MP2": 422.2, "CCSD(T)": 422.9, "ZBL": 396.1, "Kr–C": 408.3, "Molière": 535.8}, {"distance_Å": 0.8, "r²SCAN": 276.1, "LDA": 272.6, "PBE0": 276.3, "ωB97M-V": 277.5, "Hartree–Fock": 282.3, "MP2": 278.3, "CCSD(T)": 279.0, "ZBL": 249.5, "Kr–C": 256.8, "Molière": 346.6}, {"distance_Å": 0.9, "r²SCAN": 184.6, "LDA": 181.5, "PBE0": 184.7, "ωB97M-V": 185.8, "Hartree–Fock": 190.5, "MP2": 186.6, "CCSD(T)": 187.3, "ZBL": 161.9, "Kr–C": 166.4, "Molière": 228.0}, {"distance_Å": 1.0, "r²SCAN": 122.9, "LDA": 120.1, "PBE0": 122.9, "ωB97M-V": 123.9, "Hartree–Fock": 128.3, "MP2": 124.7, "CCSD(T)": 125.3, "ZBL": 107.6, "Kr–C": 110.3, "Molière": 151.9}, {"distance_Å": 1.1, "r²SCAN": 80.81, "LDA": 78.6, "PBE0": 81.04, "ωB97M-V": 82.03, "Hartree–Fock": 85.62, "MP2": 82.52, "CCSD(T)": 83.06, "ZBL": 73.0, "Kr–C": 74.46, "Molière": 102.2}, {"distance_Å": 1.2, "r²SCAN": 53.22, "LDA": 51.01, "PBE0": 53.37, "ωB97M-V": 53.86, "Hartree–Fock": 57.61, "MP2": 54.17, "CCSD(T)": 54.67, "ZBL": 50.41, "Kr–C": 50.96, "Molière": 69.38}, {"distance_Å": 1.3, "r²SCAN": 35.33, "LDA": 33.23, "PBE0": 35.29, "ωB97M-V": 35.7, "Hartree–Fock": 39.24, "MP2": 35.93, "CCSD(T)": 36.4, "ZBL": 35.38, "Kr–C": 35.26, "Molière": 47.42}, {"distance_Å": 1.4, "r²SCAN": 23.57, "LDA": 21.98, "PBE0": 23.78, "ωB97M-V": 24.12, "Hartree–Fock": 26.96, "MP2": 24.31, "CCSD(T)": 24.77, "ZBL": 25.19, "Kr–C": 24.62, "Molière": 32.61}, {"distance_Å": 1.5, "r²SCAN": 15.41, "LDA": 14.21, "PBE0": 15.64, "ωB97M-V": 16.31, "Hartree–Fock": 18.65, "MP2": 16.43, "CCSD(T)": 16.83, "ZBL": 18.18, "Kr–C": 17.31, "Molière": 22.54}, {"distance_Å": 1.6, "r²SCAN": 9.754, "LDA": 8.676, "PBE0": 10.04, "ωB97M-V": 10.53, "Hartree–Fock": 12.88, "MP2": 10.71, "CCSD(T)": 11.18, "ZBL": 13.29, "Kr–C": 12.24, "Molière": 15.64}, {"distance_Å": 1.8, "r²SCAN": 1.99, "LDA": 1.151, "PBE0": 2.297, "ωB97M-V": 2.73, "Hartree–Fock": 5.41, "MP2": 2.813, "CCSD(T)": 3.29, "ZBL": 7.336, "Kr–C": 6.21, "Molière": 7.624}, {"distance_Å": 2.0, "r²SCAN": -1.874, "LDA": -2.534, "PBE0": -1.547, "ωB97M-V": -1.205, "Hartree–Fock": 1.132, "MP2": -1.116, "CCSD(T)": -0.713, "ZBL": 4.211, "Kr–C": 3.196, "Molière": 3.762}, {"distance_Å": 2.2, "r²SCAN": -3.552, "LDA": -4.086, "PBE0": -3.2, "ωB97M-V": -2.928, "Hartree–Fock": -0.839, "MP2": -2.844, "CCSD(T)": -2.513, "ZBL": 2.495, "Kr–C": 1.663, "Molière": 1.875}], "closest_approach": {"about": "The turning point of a head-on collision with that energy in the centre-of-mass frame, by interpolating each method's energies.", "values": [{"energy_eV": 1, "distance_Å": {"r²SCAN": 1.839, "LDA": 1.806, "PBE0": 1.852, "ωB97M-V": 1.87, "Hartree–Fock": 2.009, "MP2": 1.874, "CCSD(T)": 1.895, "ZBL": 2.574, "Kr–C": 2.358, "Molière": 2.383}, "formulas'_errors_in_%_of_r²SCAN's_distance": {"ZBL": 40.0, "Kr–C": 28.2, "Molière": 29.6}, "of_the_methods_but_Hartree–Fock": {"spread_in_%_of_r²SCAN's_distance": 4.9, "against_ZBL": "all stop the atoms closer together"}}, {"energy_eV": 3, "distance_Å": {"r²SCAN": 1.765, "LDA": 1.736, "PBE0": 1.775, "ωB97M-V": 1.79, "Hartree–Fock": 1.896, "MP2": 1.793, "CCSD(T)": 1.811, "ZBL": 2.128, "Kr–C": 2.019, "Molière": 2.065}, "formulas'_errors_in_%_of_r²SCAN's_distance": {"ZBL": 20.6, "Kr–C": 14.4, "Molière": 17.0}, "of_the_methods_but_Hartree–Fock": {"spread_in_%_of_r²SCAN's_distance": 4.2, "against_ZBL": "all stop the atoms closer together"}}, {"energy_eV": 10, "distance_Å": {"r²SCAN": 1.595, "LDA": 1.574, "PBE0": 1.601, "ωB97M-V": 1.61, "Hartree–Fock": 1.664, "MP2": 1.614, "CCSD(T)": 1.624, "ZBL": 1.694, "Kr–C": 1.659, "Molière": 1.724}, "formulas'_errors_in_%_of_r²SCAN's_distance": {"ZBL": 6.2, "Kr–C": 4.0, "Molière": 8.1}, "of_the_methods_but_Hartree–Fock": {"spread_in_%_of_r²SCAN's_distance": 3.1, "against_ZBL": "all stop the atoms closer together"}}, {"energy_eV": 30, "distance_Å": {"r²SCAN": 1.341, "LDA": 1.325, "PBE0": 1.341, "ωB97M-V": 1.344, "Hartree–Fock": 1.371, "MP2": 1.346, "CCSD(T)": 1.35, "ZBL": 1.348, "Kr–C": 1.345, "Molière": 1.422}, "formulas'_errors_in_%_of_r²SCAN's_distance": {"ZBL": 0.6, "Kr–C": 0.3, "Molière": 6.1}, "of_the_methods_but_Hartree–Fock": {"spread_in_%_of_r²SCAN's_distance": 1.9, "against_ZBL": "they disagree on the sign"}}, {"energy_eV": 100, "distance_Å": {"r²SCAN": 1.049, "LDA": 1.043, "PBE0": 1.05, "ωB97M-V": 1.052, "Hartree–Fock": 1.062, "MP2": 1.054, "CCSD(T)": 1.055, "ZBL": 1.019, "Kr–C": 1.025, "Molière": 1.106}, "formulas'_errors_in_%_of_r²SCAN's_distance": {"ZBL": -2.9, "Kr–C": -2.4, "Molière": 5.4}, "of_the_methods_but_Hartree–Fock": {"spread_in_%_of_r²SCAN's_distance": 1.1, "against_ZBL": "all stop the atoms farther apart"}}, {"energy_eV": 300, "distance_Å": {"r²SCAN": 0.78, "LDA": 0.777, "PBE0": 0.78, "ωB97M-V": 0.781, "Hartree–Fock": 0.785, "MP2": 0.781, "CCSD(T)": 0.782, "ZBL": 0.759, "Kr–C": 0.766, "Molière": 0.834}, "formulas'_errors_in_%_of_r²SCAN's_distance": {"ZBL": -2.6, "Kr–C": -1.8, "Molière": 7.0}, "of_the_methods_but_Hartree–Fock": {"spread_in_%_of_r²SCAN's_distance": 0.7, "against_ZBL": "all stop the atoms farther apart"}}, {"energy_eV": 1000, "distance_Å": {"r²SCAN": 0.529, "LDA": 0.528, "PBE0": 0.529, "ωB97M-V": 0.53, "Hartree–Fock": 0.53, "MP2": 0.53, "CCSD(T)": 0.53, "ZBL": 0.522, "Kr–C": 0.528, "Molière": 0.566}, "formulas'_errors_in_%_of_r²SCAN's_distance": {"ZBL": -1.4, "Kr–C": -0.3, "Molière": 6.9}, "of_the_methods_but_Hartree–Fock": {"spread_in_%_of_r²SCAN's_distance": 0.3, "against_ZBL": "all stop the atoms farther apart"}}, {"energy_eV": 3000, "distance_Å": {"r²SCAN": 0.3537, "LDA": 0.3531, "PBE0": 0.3537, "ωB97M-V": 0.3538, "Hartree–Fock": 0.3542, "MP2": 0.354, "CCSD(T)": 0.3541, "ZBL": 0.3508, "Kr–C": 0.3539, "Molière": 0.3633}, "formulas'_errors_in_%_of_r²SCAN's_distance": {"ZBL": -0.8, "Kr–C": 0.0, "Molière": 2.7}, "of_the_methods_but_Hartree–Fock": {"spread_in_%_of_r²SCAN's_distance": 0.3, "against_ZBL": "all stop the atoms farther apart"}}]}, "momentum_transfer_cross_section": {"about": "The classical scattering integral of 1 − cos θ over the impact area, at that energy in the centre-of-mass frame, by our own quadrature. A calculated curve counts only where it's positive, so the pair's attraction is left out. The nuclear stopping is the energy that the moving atom loses to one at rest, integrated over the impact area, and so is that area times half its loss in a head-on collision. It's for the elements' mean masses, and leaves out electronic stopping.", "values": [{"energy_eV": 100, "area_Å²": {"r²SCAN": 4.09, "LDA": 4.03, "PBE0": 4.09, "ωB97M-V": 4.1, "Hartree–Fock": 4.19, "MP2": 4.11, "CCSD(T)": 4.12, "ZBL": 3.88, "Kr–C": 3.92, "Molière": 4.5}, "formulas'_errors_in_%_of_r²SCAN's_area": {"ZBL": -5.1, "Kr–C": -4.1, "Molière": 10.2}, "nuclear_stopping": {"S on Sr": {"energy_in_the_laboratory_eV": 137, "eV_Å²": {"r²SCAN": 219.0, "ZBL": 208.0}}, "Sr on S": {"energy_in_the_laboratory_eV": 373, "eV_Å²": {"r²SCAN": 598.0, "ZBL": 568.0}}}}, {"energy_eV": 300, "area_Å²": {"r²SCAN": 2.4, "LDA": 2.38, "PBE0": 2.4, "ωB97M-V": 2.41, "Hartree–Fock": 2.44, "MP2": 2.41, "CCSD(T)": 2.42, "ZBL": 2.23, "Kr–C": 2.27, "Molière": 2.68}, "formulas'_errors_in_%_of_r²SCAN's_area": {"ZBL": -7.3, "Kr–C": -5.6, "Molière": 11.5}, "nuclear_stopping": {"S on Sr": {"energy_in_the_laboratory_eV": 410, "eV_Å²": {"r²SCAN": 386.0, "ZBL": 358.0}}, "Sr on S": {"energy_in_the_laboratory_eV": 1120, "eV_Å²": {"r²SCAN": 1050.0, "ZBL": 978.0}}}}, {"energy_eV": 1000, "area_Å²": {"r²SCAN": 1.14, "LDA": 1.13, "PBE0": 1.14, "ωB97M-V": 1.14, "Hartree–Fock": 1.15, "MP2": 1.14, "CCSD(T)": 1.14, "ZBL": 1.1, "Kr–C": 1.13, "Molière": 1.32}, "formulas'_errors_in_%_of_r²SCAN's_area": {"ZBL": -3.3, "Kr–C": -1.3, "Molière": 15.9}, "nuclear_stopping": {"S on Sr": {"energy_in_the_laboratory_eV": 1366, "eV_Å²": {"r²SCAN": 611.0, "ZBL": 591.0}}, "Sr on S": {"energy_in_the_laboratory_eV": 3733, "eV_Å²": {"r²SCAN": 1670.0, "ZBL": 1610.0}}}}, {"energy_eV": 3000, "area_Å²": {"r²SCAN": 0.542, "LDA": 0.54, "PBE0": 0.541, "ωB97M-V": 0.542, "Hartree–Fock": 0.544, "MP2": 0.543, "CCSD(T)": 0.543, "ZBL": 0.524, "Kr–C": 0.535, "Molière": 0.591}, "formulas'_errors_in_%_of_r²SCAN's_area": {"ZBL": -3.3, "Kr–C": -1.2, "Molière": 9.1}, "nuclear_stopping": {"S on Sr": {"energy_in_the_laboratory_eV": 4098, "eV_Å²": {"r²SCAN": 871.0, "ZBL": 842.0}}, "Sr on S": {"energy_in_the_laboratory_eV": 11199, "eV_Å²": {"r²SCAN": 2380.0, "ZBL": 2300.0}}}}]}, "electronic_states": {"about": "In r²SCAN. The screening is the energy as a share of the bare nuclei's repulsion. The spin is the excess of electrons with one spin over those with the other, or 2S. Where S² is well over S(S + 1), the determinant mixes several spin states, and its spin needn't be the true ground state's. Other methods' spins are given where their lowest configuration's differs. A dipole is positive if the second atom's end is. The next configuration's energy is over the lowest's, and is given only where one that was run lies within 1 eV. It has to differ in its numbers of σ, π, δ or φ electrons, or of doubly filled orbitals.", "values": [{"distance_Å": 0.2, "screening": 0.255, "electrons": "22 σ, 24 π, 8 δ", "spin": 0, "S²": 0.0, "highest_filled_level_eV": -5.77, "dipole_D": 0.05, "starts_tried": 4}, {"distance_Å": 0.25, "screening": 0.195, "electrons": "22 σ, 24 π, 8 δ", "spin": 0, "S²": 0.0, "highest_filled_level_eV": -6.62, "dipole_D": -1.24, "starts_tried": 5}, {"distance_Å": 0.3, "screening": 0.153, "electrons": "22 σ, 24 π, 8 δ", "spin": 0, "S²": 0.0, "highest_filled_level_eV": -6.7, "dipole_D": -1.62, "starts_tried": 5}, {"distance_Å": 0.35, "screening": 0.123, "electrons": "22 σ, 24 π, 8 δ", "spin": 0, "S²": 0.0, "highest_filled_level_eV": -5.44, "dipole_D": -1.27, "starts_tried": 5}, {"distance_Å": 0.4, "screening": 0.102, "electrons": "22 σ, 24 π, 8 δ", "spin": 0, "S²": 0.0, "highest_filled_level_eV": -4.59, "dipole_D": -0.77, "starts_tried": 6}, {"distance_Å": 0.45, "screening": 0.0839, "electrons": "22 σ, 24 π, 8 δ", "spin": 0, "S²": 0.0, "highest_filled_level_eV": -3.91, "dipole_D": -0.56, "starts_tried": 8}, {"distance_Å": 0.5, "screening": 0.0681, "electrons": "24 σ, 22 π, 8 δ", "spin": 2, "S²": 2.01, "highest_filled_level_eV": -5.11, "dipole_D": 2.66, "starts_tried": 15}, {"distance_Å": 0.6, "screening": 0.0463, "electrons": "24 σ, 22 π, 8 δ", "spin": 2, "S²": 2.01, "highest_filled_level_eV": -4.67, "dipole_D": 3.27, "starts_tried": 18}, {"distance_Å": 0.7, "screening": 0.0336, "electrons": "24 σ, 22 π, 8 δ", "spin": 2, "S²": 2.01, "highest_filled_level_eV": -3.63, "dipole_D": 3.24, "next_configuration_eV": 0.07, "starts_tried": 20}, {"distance_Å": 0.8, "screening": 0.0252, "electrons": "24 σ, 24 π, 6 δ", "spin": 2, "S²": 2.0, "highest_filled_level_eV": -4.42, "dipole_D": 2.57, "next_configuration_eV": 0.78, "starts_tried": 18}, {"distance_Å": 0.9, "screening": 0.019, "electrons": "24 σ, 24 π, 6 δ", "spin": 2, "S²": 2.0, "highest_filled_level_eV": -3.21, "dipole_D": 2.12, "next_configuration_eV": 0.67, "starts_tried": 19}, {"distance_Å": 1.0, "screening": 0.014, "electrons": "24 σ, 24 π, 6 δ", "spin": 2, "S²": 2.0, "highest_filled_level_eV": -2.13, "dipole_D": 1.99, "next_configuration_eV": 0.36, "starts_tried": 18}, {"distance_Å": 1.1, "screening": 0.0102, "electrons": "25 σ, 24 π, 5 δ", "spin": 2, "S²": 2.0, "highest_filled_level_eV": -2.92, "dipole_D": 1.05, "next_configuration_eV": 0.73, "starts_tried": 17}, {"distance_Å": 1.2, "screening": 0.0073, "electrons": "25 σ, 24 π, 5 δ", "spin": 2, "S²": 2.0, "highest_filled_level_eV": -2.35, "dipole_D": 1.44, "spin_in_other_methods": {"LDA": 0, "PBE0": 0, "ωB97M-V": 0, "Hartree–Fock": 0, "MP2": 0, "CCSD(T)": 0}, "next_configuration_eV": 0.23, "starts_tried": 16}, {"distance_Å": 1.3, "screening": 0.00525, "electrons": "26 σ, 24 π, 4 δ", "spin": 0, "S²": 0.0, "highest_filled_level_eV": -2.98, "dipole_D": 1.08, "next_configuration_eV": 0.28, "starts_tried": 15}, {"distance_Å": 1.4, "screening": 0.00377, "electrons": "26 σ, 24 π, 4 δ", "spin": 2, "S²": 2.0, "highest_filled_level_eV": -2.77, "dipole_D": -1.27, "spin_in_other_methods": {"LDA": 0, "ωB97M-V": 0, "MP2": 0, "CCSD(T)": 0}, "next_configuration_eV": 0.25, "starts_tried": 13}, {"distance_Å": 1.5, "screening": 0.00264, "electrons": "26 σ, 24 π, 4 δ", "spin": 2, "S²": 2.0, "highest_filled_level_eV": -3.08, "dipole_D": 0.19, "starts_tried": 13}, {"distance_Å": 1.6, "screening": 0.00178, "electrons": "26 σ, 24 π, 4 δ", "spin": 0, "S²": 0.0, "highest_filled_level_eV": -2.53, "dipole_D": 1.45, "spin_in_other_methods": {"Hartree–Fock": 2}, "next_configuration_eV": 0.08, "starts_tried": 12}, {"distance_Å": 1.8, "screening": 0.000409, "electrons": "26 σ, 24 π, 4 δ", "spin": 0, "S²": 0.0, "highest_filled_level_eV": -3.32, "dipole_D": 4.84, "starts_tried": 8}, {"distance_Å": 2.0, "screening": -0.000428, "electrons": "26 σ, 24 π, 4 δ", "spin": 0, "S²": 0.0, "highest_filled_level_eV": -3.85, "dipole_D": 7.32, "starts_tried": 10}, {"distance_Å": 2.2, "screening": -0.000893, "electrons": "26 σ, 24 π, 4 δ", "spin": 0, "S²": 0.0, "highest_filled_level_eV": -4.12, "dipole_D": 9.16, "starts_tried": 10}]}, "convergence_with_the_basis": [{"distance_Å": 0.35, "r²SCAN_eV": {"double_zeta": 3101.9, "triple_zeta": 3077.9, "quadruple_zeta": 3075.9}, "triple_over_quadruple_in_%": 0.1}, {"distance_Å": 0.8, "r²SCAN_eV": {"double_zeta": 278.3, "triple_zeta": 276.1, "quadruple_zeta": 275.6}, "triple_over_quadruple_in_%": 0.2}, {"distance_Å": 1.3, "r²SCAN_eV": {"double_zeta": 35.88, "triple_zeta": 35.33, "quadruple_zeta": 35.26}, "triple_over_quadruple_in_%": 0.2}, {"distance_Å": 1.8, "r²SCAN_eV": {"double_zeta": 2.043, "triple_zeta": 1.99, "quadruple_zeta": 1.966}, "triple_over_quadruple_in_%": 1.2}], "against_VASP": {"about": "How close VASP's PAW files can come. These are other runs than those above: r²SCAN without spin and with Fermi smearing of 0.3 eV, for the pair and its atoms, so that both codes treat spin and occupations alike. The values are free energies. VASP had its PBE-made files, a cubic box of 11 Å and the stated cutoff. Its error is against PySCF with all electrons, and includes those of its frozen cores, its overlapping spheres, its cutoff and its box, and that of PySCF's basis. The box's reached 3.5% in tests with Cs, at 3 eV. VASP's error is given as a percentage only where the all-electron repulsion is over 3 eV. A null is a run that didn't converge or finish, as VASP's may not where its spheres overlap far.", "values": [{"distance_Å": 0.8, "all_electrons_eV": 275.9, "VASP_eV": {"S and Sr_sv at 400 eV": 215.9, "S_h and Sr_sv_GW at 900 eV": 266.3}, "error_in_%": {"S and Sr_sv at 400 eV": -21.7, "S_h and Sr_sv_GW at 900 eV": -3.5}}, {"distance_Å": 0.9, "all_electrons_eV": 184.4, "VASP_eV": {"S and Sr_sv at 400 eV": 148.9, "S_h and Sr_sv_GW at 900 eV": 179.7}, "error_in_%": {"S and Sr_sv at 400 eV": -19.3, "S_h and Sr_sv_GW at 900 eV": -2.5}}, {"distance_Å": 1.0, "all_electrons_eV": 122.5, "VASP_eV": {"S and Sr_sv at 400 eV": 102.9, "S_h and Sr_sv_GW at 900 eV": 119.8}, "error_in_%": {"S and Sr_sv at 400 eV": -16.0, "S_h and Sr_sv_GW at 900 eV": -2.2}}, {"distance_Å": 1.1, "all_electrons_eV": 80.52, "VASP_eV": {"S and Sr_sv at 400 eV": 71.0, "S_h and Sr_sv_GW at 900 eV": 79.28}, "error_in_%": {"S and Sr_sv at 400 eV": -11.8, "S_h and Sr_sv_GW at 900 eV": -1.5}}, {"distance_Å": 1.2, "all_electrons_eV": 52.75, "VASP_eV": {"S and Sr_sv at 400 eV": 48.8, "S_h and Sr_sv_GW at 900 eV": 52.33}, "error_in_%": {"S and Sr_sv at 400 eV": -7.5, "S_h and Sr_sv_GW at 900 eV": -0.8}}, {"distance_Å": 1.3, "all_electrons_eV": 34.79, "VASP_eV": {"S and Sr_sv at 400 eV": 33.49, "S_h and Sr_sv_GW at 900 eV": 34.72}, "error_in_%": {"S and Sr_sv at 400 eV": -3.7, "S_h and Sr_sv_GW at 900 eV": -0.2}}, {"distance_Å": 1.4, "all_electrons_eV": 23.13, "VASP_eV": {"S and Sr_sv at 400 eV": 22.93, "S_h and Sr_sv_GW at 900 eV": 23.17}, "error_in_%": {"S and Sr_sv at 400 eV": -0.9, "S_h and Sr_sv_GW at 900 eV": 0.2}}, {"distance_Å": 1.5, "all_electrons_eV": 15.08, "VASP_eV": {"S and Sr_sv at 400 eV": 15.31, "S_h and Sr_sv_GW at 900 eV": 15.13}, "error_in_%": {"S and Sr_sv at 400 eV": 1.5, "S_h and Sr_sv_GW at 900 eV": 0.3}}, {"distance_Å": 1.6, "all_electrons_eV": 9.167, "VASP_eV": {"S and Sr_sv at 400 eV": 9.513, "S_h and Sr_sv_GW at 900 eV": 9.196}, "error_in_%": {"S and Sr_sv at 400 eV": 3.8, "S_h and Sr_sv_GW at 900 eV": 0.3}}, {"distance_Å": 1.8, "all_electrons_eV": 1.598, "VASP_eV": {"S and Sr_sv at 400 eV": 1.838, "S_h and Sr_sv_GW at 900 eV": 1.599}}, {"distance_Å": 2.0, "all_electrons_eV": -2.243, "VASP_eV": {"S and Sr_sv at 400 eV": -2.119, "S_h and Sr_sv_GW at 900 eV": -2.228}}]}, "run_times": ["a free atom's levels in PySCF, in r²SCAN and then Hartree–Fock, to choose its frozen core, 2 runs (1 atoms): 3 s each on 16 vCPUs (AMD EPYC).", "all-electron runs of a free atom in PySCF: a search of its configurations in r²SCAN, and then LDA, PBE0, ωB97M-V, Hartree–Fock, MP2 and CCSD(T), 2 runs (1 atoms): 8 to 34 s each on 16 vCPUs (AMD EPYC, Intel Xeon).", "all-electron runs of the pair at each distance in PySCF: a search of its configurations in r²SCAN, and then LDA, PBE0, ωB97M-V, Hartree–Fock, MP2 and CCSD(T) (2 atoms): 1,585 s on 32 vCPUs (Intel Xeon).", "a search of the pair's configurations, in all-electron Hartree–Fock in PySCF (2 atoms): 927 s on 16 vCPUs (AMD EPYC).", "all-electron r²SCAN single points without spin in PySCF, of the pair and its atoms (2 atoms): 60 s on 16 vCPUs (AMD EPYC)."]}